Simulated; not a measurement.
{"formula": "AgSbF6", "space_group": "Fm-3m", "property": "Bader charges", "method": {"name": "r²SCAN, with Bader's analysis of the density", "program": "our DFT code", "known_error": "In our tests on over 100 crystals, our DFT code's and VASP's mean charges of an element differed by 0.01 e in the median, and by about 0.3 e at most, in perchlorates, where our DFT code's match a calculation with all the electrons."}, "notes": ["A Bader charge is not an oxidation state: in a salt it's usually smaller, and in an alloy it also counts how the atoms share the space.", "Our own script averages the atoms' charges, and gives any maximum of the density on a bond between two like atoms of a non-metal or metalloid to those atoms.", "The values leave out spin–orbit coupling.", "The remaining notes are on the crystal's structure and ground state.", "r²SCAN puts Cu's and Ag's filled d levels too high, so such a compound's gap is typically 1 to 2 eV too narrow, and can close."], "caution": "The crystal's structure or ground state is in some doubt; see the notes after the results.", "structure": {"cell": {"a": 8.64}, "sites": [["Ag", "4a", 0, 0, 0], ["Sb", "4b", 0.5, 0.5, 0.5], ["F", "24e", 0.2802, 0, 0]], "relaxed_in": "r²SCAN", "starting_structure": "a calculated one from the Open Quantum Materials Database"}, "values": {"mean_charges_e": {"Ag": 0.92, "Sb": 3.39, "F": -0.72}, "mean_basin_volumes_Å3": {"Ag": 20.4, "Sb": 8.3, "F": 16.6}}, "ground_state": {"method": "r²SCAN", "program": "our DFT code", "energy_above_hull_meV_per_atom": 19, "magnetic_order": "none"}, "notes_on_the_results": {"notes": ["The basins leave out 21% of the cell, where the density is under 0.001 electrons per bohr³.", "The remaining notes are on the crystal's structure and ground state.", "The crystal lies 19 meV per atom above another structure of this formula, a measured one (COD 1509330) in space group Ia-3."]}, "run_times": {"this_property": ["Our DFT code, r²SCAN single point with Bader charges (8 atoms, 6×6×6 k-mesh): 5 s on 4 vCPUs (AMD EPYC)."]}}